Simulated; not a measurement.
{"subject": "Diffusion of Sb in place of Si, with one Si vacancy, along the coincidence interface of tetragonal MoSi2(110) with O-terminated α-quartz SiO2(0001)", "series": ["Vacancies, alone or with a guest, diffusing along the coincidence interface of tetragonal MoSi2(110) with O-terminated α-quartz SiO2(0001), in which the moving element changes", "Diffusion of Sb in place of Si, with one Si vacancy, along interfaces of MoSi2 (C11b), in which the liner or cap changes"], "method": "Plane-wave PAW r²SCAN, at a cutoff of 540 eV, with no spin–orbit coupling, zero-point energy, tunnelling or entropy. The periodic cell has 260 sites and one defect, 13.6 Å from its images. Its size is fixed, as are the atoms at its second interface, 11.6 Å away. The perfect crystal's cell has 81 sites, and meshes that are about as dense. The perfect crystal's lowest form was also relaxed in r²SCAN in a cell of 432 sites. That changes its lowest energy by -0.36 eV in r²SCAN, -0.29 eV in PBEsol and -0.30 eV in RPBE, and the segregation energies count from there. The perfect crystal's barriers are still the smaller cell's. A learned potential proposed the defect's forms and the hops between them, some of several atoms at once, from 4.5 Å into the MoSi2, where heights are negative, to 1.0 Å beyond the interface. Any Si site of the SiO2 in that zone counted as the wire's do. The guest wasn't tried on the other sites of the SiO2 or inside that, where it may lie lower. An optimiser of ours then relaxed on r²SCAN's forces the forms that might be lowest, and the forms and saddles of the lowest routes, aiming at 0.03 eV/Å, on 2 k-points and with a Gaussian smearing of 0.25 eV. Those runs had no spin. It passed by those of the host's hops that the potential, corrected by the case's DFT results, put about 0.3 eV or more under their route's top. For some lesser hop it found only a path that stays under the route's top, and no saddle. Hops in which atoms pass from site to site in a ring round the cell, or that take an antisite about half its width from the rest of the defect, were left out. Each relaxed hop was traced from end to end, in steps that move no atom by more than about 1 Å, so a short one may have no points but its ends and its top. No frequencies were calculated. Each energy is a single point on 16 k-points, with a search for lower electronic states, extrapolated from a smearing of 0.15 eV. There the program solves a few k-points and interpolates to the rest, and the search's trials take a coarser mesh. The other methods are such single points on r²SCAN's deciding structures, on 16 k-points, scaled to their own volume of MoSi2: PBEsol (510 eV, lengths × 0.9978) and RPBE (510 eV, lengths × 1.0101). Lengths, charges and moments are r²SCAN's. A route is a chain of hops that carries Sb on without end, at least partly along the named direction, and its migration barrier is its highest point over that defect's lowest form. A guest and its vacancy or extra atom travel together, within about half the cell's width, so routes on which they part are left out. Of the host's atoms only Si was sent from site to site, so forms and routes with antisites weren't sought, though any that turned up count. They could raise or lower the barrier. Each migration barrier counts from the lowest state in its own cell, so where the interface binds the mover it can have a higher one than the crystal and still carry more.", "known_errors": "In random cases without a gap, a second search, twice as hard and on another potential, changed the easiest direction's value by 0.03 eV on average (2% of the mean value), and by over 0.1 eV in 4 of 32, and the other direction's by 0.02 eV on average (1% of the mean value), and by over 0.1 eV in 3 of 32. In tests, mostly of metals' grain boundaries, a new search in a cell of about twice the area changed the easiest direction's value by 0.15 eV on average (8% of the mean value), and by over 0.1 eV in 7 of 12, and the other direction's by 0.13 eV on average (6% of the mean value), and by over 0.1 eV in 3 of 11. One ordered boundary or interface at 0 K isn't a real one, which is more disordered and has many routes. In MoSi2 and WSi2 a defect's energy can converge slowly with the cell's size. So a weak binding's sign may differ at a lower coverage. ", "lab_check": "This sort missed its lab check, of activation energies along wires' interfaces. Differences between liners or caps were off by 0.39 eV, or 128% of their measured size. Real liners and caps are often amorphous, and ours are crystals.", "clean_interface": {"method": "r²SCAN", "surface_cells_of_wire_and_partner": [9, 7], "angle_between_their_shortest_lattice_vectors_deg": 19.0, "wire_strain_percent": 0, "partner_principal_strains_percent": [4.4, 4.0], "wire_thickness_A": 11.6, "partner_thickness_A": 11.3, "wire_atoms_in_a_full_layer": 27, "wire_atoms_added_at_the_interface": 6, "wires_outer_layers": [{"atoms": 6, "spacing_from_the_partners_first_layer_A": 0.84}, {"atoms": 27, "spacing_from_the_partners_first_layer_A": 2.99}], "pairs_across_the_interface": {"Mo-O": {"shortest_A": 1.95, "within_2.64_A": {"pairs_per_nm2": 2.5, "mean_A": 2.26}}, "Mo-Si": {"shortest_A": 3.43}, "Si-O": {"shortest_A": 1.62, "within_2.12_A": {"pairs_per_nm2": 7.5, "mean_A": 1.64}}, "Si-Si": {"shortest_A": 2.95}}, "work_of_parting_one_layer_within_the_wire_J_m2": 3.98, "partner": "Every layer of it has distorted, by 0.36 to 0.96 Å.", "found_by": "learned potentials' searches over translations and the number of the wire's formula units, with the lowest forms relaxed in r²SCAN. The orientation and termination were chosen, and the interface was kept sharp.", "antisites": "The clean interface already has Mo on a site of the crystal's Si (1.3 Å from the plane). Sites here are named by their atoms in the clean cell. So a guest or vacancy in such an atom's place is really on the other sublattice, and its binding includes that antisite's removal, while the other element in its place restores the crystal's order."}, "in_the_perfect_crystal": [{"defect": "Sb in place of Si, with one Si vacancy", "searched": {"PET-MAD": {"starts": 42, "forms": 11, "paths": 18}, "r²SCAN": {"forms": 3, "paths": 2}}, "forms": [{"form": "A", "Sb": {"neighbours_A": {"Mo": [2.64, 2.64, 2.64, 2.64, 2.77], "Si": [2.78, 2.78, 2.78, 2.78, 3.22, 3.22, 3.22, 3.22]}, "next_atom_beyond_those_A": 3.99, "Voronoi_volume_A3": 16.2, "from_the_nearest_Si_site_A": 0.15, "Bader_charge_e": -0.09}, "emptiest_Si_site_before_it_was_emptied": {"neighbours_A": {"Si": [2.58, 2.63, 2.63, 2.63, 2.63, 3.2, 3.2, 3.2, 3.2], "Mo": [2.6, 2.6, 2.6, 2.6, 2.62]}, "next_atom_beyond_those_A": 4.11, "Voronoi_volume_A3": 13.4}, "nearest_atom_to_that_site_now_A": 2.42, "Sb_to_that_A": 2.42, "over_the_lowest_form_eV": {"r²SCAN": 0.0}}, {"form": "B", "Sb": {"neighbours_A": {"Mo": [2.6, 2.62, 2.72, 2.72, 2.86], "Si": [2.67, 2.67, 2.76, 2.82, 3.02, 3.02, 3.36, 3.36]}, "next_atom_beyond_those_A": 4.0, "Voronoi_volume_A3": 16.2, "from_the_nearest_Si_site_A": 0.24, "Bader_charge_e": -0.0}, "emptiest_Si_site_before_it_was_emptied": {"neighbours_A": {"Si": [2.58, 2.63, 2.63, 2.63, 2.63, 3.2, 3.2, 3.2, 3.2], "Mo": [2.6, 2.6, 2.6, 2.6, 2.62]}, "next_atom_beyond_those_A": 4.11, "Voronoi_volume_A3": 13.4}, "nearest_atom_to_that_site_now_A": 2.38, "Sb_to_that_A": 2.38, "over_the_lowest_form_eV": {"r²SCAN": 0.11}}, {"form": "C", "Sb": {"neighbours_A": {"Mo": [2.65, 2.66, 2.66, 2.7, 2.7], "Si": [2.68, 2.68, 2.7, 2.74, 2.74, 3.22, 3.22, 3.33]}, "next_atom_beyond_those_A": 4.02, "Voronoi_volume_A3": 14.7, "from_the_nearest_Si_site_A": 0.07, "Bader_charge_e": -0.09}, "emptiest_Si_site_before_it_was_emptied": {"neighbours_A": {"Si": [2.58, 2.63, 2.63, 2.63, 2.63, 3.2, 3.2, 3.2, 3.2], "Mo": [2.6, 2.6, 2.6, 2.6, 2.62]}, "next_atom_beyond_those_A": 4.11, "Voronoi_volume_A3": 13.4}, "nearest_atom_to_that_site_now_A": 2.47, "Sb_to_that_A": 3.14, "over_the_lowest_form_eV": {"r²SCAN": 0.6}}], "main_hops": [{"hop": 1, "between_forms": ["B", "B"], "atoms_that_move_A": [["Sb", 2.14]], "Sb_at_the_top": {"neighbours_A": {"Mo": [2.47, 2.47], "Si": [2.72, 2.72, 2.72, 2.72]}, "next_atom_beyond_those_A": 3.22, "Voronoi_volume_A3": 17.8, "Bader_charge_e": 0.09}, "top_over_its_two_ends_eV": {"r²SCAN": [0.73, 0.73]}, "top_over_the_lowest_form_eV": {"r²SCAN": 0.84}}, {"hop": 2, "between_forms": ["B", "C"], "atoms_that_move_A": [["Si", 2.46]], "Si_at_the_top": {"neighbours_A": {"Si": [2.35, 2.46], "Mo": [2.38, 2.46, 2.67], "Sb": [2.8]}, "next_atom_beyond_those_A": 3.03, "Voronoi_volume_A3": 16.4, "Bader_charge_e": -0.01}, "top_over_its_two_ends_eV": {"r²SCAN": [0.85, 0.37]}, "top_over_the_lowest_form_eV": {"r²SCAN": 0.97}}], "lowest_route_in_any_direction": {"hops_in_a_repeat": 10, "repeat_A": 4.53, "highest_hop": 2, "migration_barrier_eV": {"r²SCAN": 0.97, "PBEsol": 0.97, "RPBE": 0.89}}}], "at_the_interface": [{"defect": "Sb in place of Si, with one Si vacancy", "searched": {"PET-MAD": {"starts": 292, "forms": 312, "paths": 345}, "r²SCAN": {"forms": 80, "paths": 22, "further_tops_looked_at": 21}}, "forms": [{"form": "A", "Sb": {"height_A": -1.34, "neighbours_A": {"Si": [2.73, 2.87, 3.2, 3.4], "Mo": [2.74, 2.75, 2.76, 2.9, 2.96], "O": [3.21]}, "next_atom_beyond_those_A": 3.49, "Voronoi_volume_A3": 22.6, "from_the_nearest_Si_site_A": 0.38, "Bader_charge_e": -0.16}, "emptiest_Si_site_before_it_was_emptied": {"height_A": -1.78, "neighbours_A": {"Mo": [2.58, 2.58, 2.59, 2.61], "Si": [2.58, 2.6, 2.63, 2.69]}, "next_atom_beyond_those_A": 3.07, "Voronoi_volume_A3": 15.8}, "nearest_atom_to_that_site_now_A": 2.52, "Sb_to_that_A": 2.65, "over_the_lowest_form_eV": {"r²SCAN": 0.0}}, {"form": "B", "Sb": {"height_A": -1.44, "neighbours_A": {"Mo": [2.64, 2.74, 2.81, 2.9], "Si": [2.79, 2.88, 2.88, 3.03, 3.26], "O": [3.13]}, "next_atom_beyond_those_A": 3.44, "Voronoi_volume_A3": 21.2, "from_the_nearest_Si_site_A": 0.4, "Bader_charge_e": 0.0}, "emptiest_Si_site_before_it_was_emptied": {"height_A": -1.73, "neighbours_A": {"Si": [2.5, 2.6, 2.61, 2.69], "Mo": [2.58, 2.6, 2.63, 2.63]}, "next_atom_beyond_those_A": 3.18, "Voronoi_volume_A3": 16.4}, "nearest_atom_to_that_site_now_A": 2.41, "Sb_to_that_A": 2.41, "over_the_lowest_form_eV": {"r²SCAN": 0.71}}, {"form": "C", "Sb": {"height_A": -1.53, "neighbours_A": {"Mo": [2.63, 2.69, 2.72, 2.85, 2.89], "Si": [2.75, 2.79, 3.05, 3.29, 3.34], "O": [3.0, 3.29]}, "next_atom_beyond_those_A": 3.69, "Voronoi_volume_A3": 19.1, "from_the_nearest_Si_site_A": 0.28, "Bader_charge_e": -0.08}, "emptiest_Si_site_before_it_was_emptied": {"height_A": -1.68, "neighbours_A": {"Mo": [2.58, 2.59, 2.6, 2.61, 2.61], "Si": [2.65, 2.68, 2.69, 2.85, 3.21, 3.27], "O": [3.32]}, "next_atom_beyond_those_A": 3.79, "Voronoi_volume_A3": 16.3}, "nearest_atom_to_that_site_now_A": 2.44, "Sb_to_that_A": 2.59, "over_the_lowest_form_eV": {"r²SCAN": 1.66}}, {"form": "D", "Sb": {"height_A": -1.41, "neighbours_A": {"Mo": [2.68, 2.7, 2.72, 2.77, 2.84], "Si": [2.84, 2.88, 2.89], "O": [3.16]}, "next_atom_beyond_those_A": 3.36, "Voronoi_volume_A3": 20.7, "from_the_nearest_Si_site_A": 0.3, "Bader_charge_e": -0.24, "moment_muB": 0.0}, "emptiest_Si_site_before_it_was_emptied": {"height_A": -1.79, "neighbours_A": {"Si": [2.54, 2.62, 2.68], "Mo": [2.55, 2.56, 2.6, 2.63, 2.76]}, "next_atom_beyond_those_A": 3.09, "Voronoi_volume_A3": 15.7}, "nearest_atom_to_that_site_now_A": 2.49, "Sb_to_that_A": 2.6, "over_the_lowest_form_eV": {"r²SCAN": 1.68}}, {"form": "E", "Sb": {"height_A": -1.67, "neighbours_A": {"Mo": [2.62, 2.72, 2.73, 2.76], "Si": [2.68, 2.75, 2.83]}, "next_atom_beyond_those_A": 3.13, "Voronoi_volume_A3": 18.9, "from_the_nearest_Si_site_A": 0.13, "Bader_charge_e": 0.01}, "emptiest_Si_site_before_it_was_emptied": {"height_A": -4.02, "neighbours_A": {"Mo": [2.57, 2.58, 2.61, 2.62, 2.62], "Si": [2.58, 2.61, 2.61, 2.62, 2.63, 3.17, 3.18, 3.19, 3.31]}, "next_atom_beyond_those_A": 4.1, "Voronoi_volume_A3": 13.3}, "nearest_atom_to_that_site_now_A": 2.51, "Sb_to_that_A": 2.63, "over_the_lowest_form_eV": {"r²SCAN": 2.36}}], "main_hops": [{"hop": 1, "between_forms": ["C", "D"], "atoms_that_move_A": [["Sb", 2.48]], "Sb_at_the_top": {"height_A": -1.55, "neighbours_A": {"Mo": [2.45, 2.53], "Si": [2.76, 2.85, 2.86], "O": [2.85]}, "next_atom_beyond_those_A": 3.3, "Voronoi_volume_A3": 21.2, "Bader_charge_e": 0.11}, "top": "A saddle that converged only to 0.21 eV/Å.", "top_over_its_two_ends_eV": {"r²SCAN": [1.18, 1.15]}, "top_over_the_lowest_form_eV": {"r²SCAN": 2.83}}, {"hop": 2, "between_forms": ["B", "E"], "atoms_that_move_A": [["Si", 3.12]], "Si_at_the_top": {"height_A": -2.43, "neighbours_A": {"Si": [2.22], "Mo": [2.45, 2.52, 2.57], "Sb": [2.53]}, "next_atom_beyond_those_A": 3.05, "Voronoi_volume_A3": 18.2}, "top_over_its_two_ends_eV": {"r²SCAN": [2.86, 1.2]}, "top_over_the_lowest_form_eV": {"r²SCAN": 3.56}}], "lowest_route_along_[-111]": {"hops_in_a_repeat": 28, "repeat_A": {"[-111]": 6.81, "the normal to [-111]": 11.76}, "highest_hop": 2, "migration_barrier_eV": {"r²SCAN": 3.56, "PBEsol": 3.51, "RPBE": 3.36}}, "lowest_route_along_the_normal_to_[-111]": {"hops_in_a_repeat": 28, "repeat_A": {"[-111]": 6.81, "the normal to [-111]": 11.76}, "highest_hop": 2, "migration_barrier_eV": {"r²SCAN": 3.56, "PBEsol": 3.51, "RPBE": 3.36}}}], "result": {"in the perfect crystal": {"migration_barrier_eV": {"r²SCAN": 0.97, "PBEsol": 0.97, "RPBE": 0.89}}, "along [-111]": {"migration_barrier_eV": {"r²SCAN": 3.56, "PBEsol": 3.51, "RPBE": 3.36}}, "along the normal to [-111]": {"migration_barrier_eV": {"r²SCAN": 3.56, "PBEsol": 3.51, "RPBE": 3.36}}, "segregation_energy_eV_negative_if_bound": {"r²SCAN": -2.15, "PBEsol": -2.02, "RPBE": -2.12}, "easiest_top_over_the_lowest_state_in_the_perfect_crystal_eV": {"r²SCAN": 1.41, "PBEsol": 1.49, "RPBE": 1.25}, "easiest_direction_less_the_perfect_crystal_eV": {"r²SCAN": 2.6, "PBEsol": 2.53, "RPBE": 2.47}, "agreement": "The methods agree on the sign. In r²SCAN, PBEsol and RPBE the migration barrier is higher along the interface. They span 0.13 eV, or 5% of the largest.", "with_the_segregation_energy_counted": {"about": "That difference plus the segregation energy is the change in the activation energy of the flux that this defect carries, while it's dilute and in equilibrium with the perfect crystal. A strongly bound one soon fills its sites, and then gains less. Another defect may carry more.", "easiest_direction_less_the_perfect_crystal_eV": {"r²SCAN": 0.44, "PBEsol": 0.51, "RPBE": 0.36}, "agreement": "The methods agree on the sign. In r²SCAN, PBEsol and RPBE that flux has a higher activation energy along the interface. They span 0.15 eV, or 29% of the largest."}, "log10_rates": {"about": "The common logarithm of (kT/h) exp(−E/kT), per second, with that migration barrier as E. The prefactor is assumed, and entropies and correlation are left out, so it may be off by a few powers of ten. It's for a defect that is already there.", "at_100_C": {"easiest direction": {"r²SCAN": -35.2, "PBEsol": -34.5, "RPBE": -32.5, "spread": 2.7}, "perfect crystal": {"r²SCAN": -0.2, "PBEsol": -0.2, "RPBE": 0.9, "spread": 1.1}}, "at_400_C": {"easiest direction": {"r²SCAN": -13.5, "PBEsol": -13.1, "RPBE": -12.0, "spread": 1.5}, "perfect crystal": {"r²SCAN": 5.9, "PBEsol": 5.9, "RPBE": 6.5, "spread": 0.6}}}}, "structures": {"of": "Sb in place of Si, with one Si vacancy, at the interface, relaxed in r²SCAN", "cell_A": [[13.5521, 0.0, 0.0], [6.7438, 11.755, 0.0], [-0.2335, 0.089, 22.9267]], "interface_at_z_A": 11.46, "symbols": "Mo Mo Mo Mo Mo Mo Mo Mo Mo O O O O O O O O O O O O O O Si Si Si Si Si Si Si Si Si Si Si Si Si Si Si Si Si Si Si Si Si Si Si Si Si Mo Mo Mo Mo Mo Mo Mo Mo Mo Mo Mo Mo Mo Mo Mo Mo Mo Mo Mo Mo Mo Mo Mo Mo Mo Mo Mo Mo Mo Mo Mo Mo Mo Mo Mo Mo O O O O O O O O O O O O O O O O O O O O O O O O O O O O O O O O O O O O O O O O O O O O O O O O O O O O O O O O O O O O O O O O O O O O O O Mo Mo Si Si Si Si Si Si Si Si Si Si Si Si Si Si Si Si Si Si Si Si Si Si Si Si Si Si Si Si Si Si Si Si Si Si Si Si Si Si Si Si Si Si Si Si Si Si Si Si Si Si Si Si Si Si Si Si Si Si Si Si Si Si Si Si Si Si Si Si Si Si Si Si Si Si Si Si Si Si Si Si Si Si Si Si Si Si Si Si Si Si Si Si Si Si Si Si Si Si Si Si Si Si Sb", "lowest_form_A": [[9.69, 11.63, 0.64], [14.15, 11.67, 0.77], [5.17, 3.84, 0.82], [18.68, 11.58, 0.72], [9.67, 3.85, 0.74], [7.37, 7.8, 0.74], [14.16, 3.92, 0.7], [11.91, 7.84, 0.81], [16.52, 7.82, 0.68], [17.23, 10.8, 21.85], [2.8, 5.29, 21.49], [13.62, 8.91, 21.53], [11.55, 3.5, 20.9], [8.48, 7.14, 22.01], [7.43, 2.56, 21.69], [2.37, 0.24, 21.64], [16.38, 7.92, 21.61], [1.94, 2.75, 22.06], [11.59, 6.01, 21.66], [11.33, 1.36, 22.0], [6.74, 5.06, 21.74], [12.47, 11.17, 21.88], [7.2, 9.37, 21.97], [5.21, 1.28, 0.84], [2.94, 2.71, 0.67], [9.55, 1.26, 0.92], [7.4, 2.48, 0.44], [7.38, 5.06, 0.49], [5.2, 6.38, 0.85], [13.56, 1.62, 1.1], [11.52, 3.01, 22.49], [11.93, 5.32, 0.37], [9.69, 6.48, 0.52], [9.78, 9.14, 0.86], [7.35, 10.4, 0.46], [16.52, 5.21, 0.25], [14.22, 6.48, 0.78], [14.21, 8.98, 0.28], [11.92, 10.47, 0.47], [18.68, 9.07, 0.96], [16.35, 10.42, 0.34], [10.86, 0.27, 20.84], [16.52, 6.66, 20.63], [13.0, 10.16, 20.71], [11.74, 5.02, 20.39], [7.98, 8.31, 20.95], [7.0, 3.8, 20.74], [2.15, 1.63, 20.87], [10.79, 9.74, 3.02], [15.33, 9.73, 3.0], [6.29, 1.89, 3.0], [6.3, 9.73, 3.01], [10.84, 1.88, 2.98], [8.56, 5.83, 2.94], [1.8, 1.89, 2.88], [13.07, 5.84, 2.96], [4.04, 5.83, 3.0], [11.93, 7.76, 5.23], [16.45, 7.77, 5.24], [14.18, 11.69, 5.22], [7.42, 7.77, 5.23], [18.7, 11.69, 5.22], [9.7, 3.86, 5.21], [9.65, 11.71, 5.19], [14.2, 3.85, 5.2], [5.17, 3.86, 5.21], [13.08, 5.8, 7.52], [4.03, 5.82, 7.45], [15.33, 9.75, 7.47], [8.53, 5.78, 7.45], [6.28, 9.72, 7.46], [10.81, 1.91, 7.45], [10.8, 9.75, 7.44], [1.78, 1.9, 7.44], [6.3, 1.89, 7.44], [14.37, 3.81, 9.79], [5.16, 3.86, 9.61], [16.47, 7.84, 9.69], [9.65, 3.69, 9.89], [7.39, 7.79, 9.72], [18.73, 11.69, 9.63], [12.0, 7.86, 9.68], [9.6, 11.68, 9.62], [14.14, 11.73, 9.68], [15.76, 9.64, 12.91], [15.32, 4.94, 13.12], [11.39, 8.13, 13.22], [9.74, 3.73, 11.95], [6.25, 6.68, 12.89], [5.45, 1.32, 12.52], [0.91, -0.01, 12.76], [18.25, 8.85, 12.51], [3.54, 3.25, 12.33], [13.66, 7.03, 12.76], [12.54, 1.9, 12.58], [8.7, 5.97, 12.84], [7.69, 0.24, 13.23], [9.67, 10.18, 12.78], [16.52, 11.42, 14.67], [15.32, 6.96, 14.76], [11.5, 10.32, 14.58], [10.59, 4.82, 14.25], [6.68, 8.84, 14.29], [5.51, 3.37, 14.11], [14.4, 1.84, 14.53], [4.41, 7.38, 14.64], [3.5, 1.56, 14.3], [13.2, 5.28, 14.64], [12.41, 0.08, 14.47], [8.18, 3.68, 14.11], [14.18, 10.08, 14.92], [9.37, 8.59, 14.76], [18.14, 10.51, 16.5], [3.4, 5.71, 16.39], [12.51, 8.9, 16.48], [11.89, 3.84, 16.33], [7.63, 7.35, 16.19], [6.95, 2.27, 16.01], [2.31, 0.62, 16.41], [16.55, 8.36, 16.6], [2.45, 3.26, 16.0], [11.41, 6.46, 16.16], [10.9, 1.37, 16.23], [6.64, 4.9, 15.88], [12.69, 11.58, 16.48], [7.86, 10.0, 16.32], [16.24, 10.34, 18.3], [14.85, 4.85, 17.72], [10.73, 8.04, 18.15], [10.0, 3.12, 17.98], [6.1, 6.32, 17.99], [5.39, 1.75, 18.11], [7.26, 11.64, 18.18], [4.9, 8.73, 18.38], [3.76, 3.86, 18.18], [13.24, 6.98, 17.98], [12.48, 2.06, 18.2], [8.61, 5.36, 17.54], [7.92, 0.77, 17.91], [9.7, 10.51, 18.16], [9.57, 0.62, 19.94], [15.38, 6.7, 19.47], [11.72, 9.81, 19.77], [10.56, 5.31, 19.3], [6.86, 7.82, 19.92], [5.61, 3.51, 19.99], [0.76, 1.68, 20.02], [4.43, 6.67, 19.94], [3.44, 1.95, 19.93], [13.21, 5.12, 19.75], [18.9, 11.82, 19.9], [8.22, 4.05, 19.72], [14.13, 10.85, 19.8], [9.25, 8.9, 20.18], [12.03, 2.24, 10.76], [5.26, 9.05, 10.23], [13.07, 11.02, 2.9], [4.03, 0.56, 2.94], [17.55, 11.03, 2.89], [8.54, 0.55, 3.0], [8.58, 3.21, 2.91], [6.31, 4.49, 2.93], [8.55, 11.04, 2.89], [13.08, 0.47, 3.06], [13.05, 3.31, 2.93], [10.81, 4.5, 2.86], [10.82, 7.13, 2.95], [8.52, 8.41, 2.94], [4.05, 3.23, 2.96], [15.31, 4.53, 2.9], [15.35, 7.15, 2.92], [13.06, 8.45, 2.92], [6.32, 7.12, 2.98], [17.54, 8.42, 3.02], [14.2, 9.09, 5.19], [11.93, 10.38, 5.22], [5.17, 9.08, 5.23], [16.44, 10.38, 5.2], [9.72, 1.26, 5.2], [7.44, 2.55, 5.21], [9.68, 9.08, 5.21], [7.42, 10.37, 5.24], [0.67, 1.26, 5.2], [11.94, 2.56, 5.22], [11.94, 5.17, 5.24], [9.67, 6.46, 5.19], [5.19, 1.25, 5.17], [2.9, 2.55, 5.18], [2.9, 5.17, 5.22], [14.17, 6.47, 5.19], [7.45, 5.17, 5.22], [5.15, 6.46, 5.2], [15.34, 7.14, 7.43], [13.06, 8.44, 7.48], [6.3, 7.13, 7.47], [17.63, 8.46, 7.54], [17.59, 11.04, 7.48], [8.57, 0.6, 7.44], [10.79, 7.11, 7.51], [8.57, 8.38, 7.52], [8.52, 11.02, 7.46], [13.06, 0.6, 7.46], [13.06, 3.2, 7.54], [10.77, 4.48, 7.61], [13.06, 11.04, 7.49], [4.04, 0.58, 7.4], [4.06, 3.22, 7.44], [15.33, 4.5, 7.52], [8.58, 3.2, 7.5], [6.3, 4.5, 7.47], [2.98, 5.23, 9.74], [14.29, 6.52, 9.65], [7.44, 5.16, 9.7], [5.13, 6.45, 9.7], [14.19, 9.16, 9.75], [16.44, 10.45, 9.72], [9.74, 9.04, 9.74], [16.64, 8.72, 11.91], [14.2, 1.26, 9.65], [9.76, 1.25, 9.69], [11.84, 10.41, 9.75], [5.14, 1.26, 9.62], [8.97, 11.34, 11.89], [2.95, 2.46, 9.64], [6.78, 0.56, 11.91], [7.35, 2.54, 9.69], [5.52, 7.93, 13.62], [4.51, 2.38, 13.32], [14.36, 6.04, 13.83], [13.43, 0.96, 13.56], [9.32, 4.51, 13.28], [15.24, 10.79, 13.94], [10.48, 9.31, 13.84], [17.88, 11.73, 15.46], [16.69, 7.09, 15.61], [12.73, 10.23, 15.63], [11.75, 5.1, 15.34], [7.88, 8.7, 15.38], [6.84, 3.55, 15.02], [2.26, 1.81, 15.32], [17.34, 9.48, 17.47], [2.72, 4.42, 17.09], [11.96, 7.57, 17.2], [11.32, 2.6, 17.2], [7.25, 5.97, 16.92], [6.55, 1.18, 17.14], [8.49, 11.13, 17.28], [5.55, 7.4, 19.06], [4.54, 2.75, 19.06], [14.18, 5.92, 18.74], [13.25, 0.94, 19.07], [9.35, 4.45, 18.65], [15.34, 11.51, 18.97], [10.35, 9.33, 19.07], [7.6, 6.73, 11.93], [12.38, 7.69, 12.01], [7.39, 10.38, 9.72], [15.65, 3.96, 11.86], [11.99, 5.13, 10.12]], "top_of_the_easiest_route_A": [[9.69, 11.63, 0.64], [14.15, 11.67, 0.77], [5.17, 3.84, 0.82], [18.68, 11.58, 0.72], [9.67, 3.85, 0.74], [7.37, 7.8, 0.74], [14.16, 3.92, 0.7], [11.91, 7.84, 0.81], [16.52, 7.82, 0.68], [17.23, 10.8, 21.85], [2.8, 5.29, 21.49], [13.62, 8.91, 21.53], [11.55, 3.5, 20.9], [8.48, 7.14, 22.01], [7.43, 2.56, 21.69], [2.37, 0.24, 21.64], [16.38, 7.92, 21.61], [1.94, 2.75, 22.06], [11.59, 6.01, 21.66], [11.33, 1.36, 22.0], [6.74, 5.06, 21.74], [12.47, 11.17, 21.88], [7.2, 9.37, 21.97], [5.21, 1.28, 0.84], [2.94, 2.71, 0.67], [9.55, 1.26, 0.92], [7.4, 2.48, 0.44], [7.38, 5.06, 0.49], [5.2, 6.38, 0.85], [13.56, 1.62, 1.1], [11.52, 3.01, 22.49], [11.93, 5.32, 0.37], [9.69, 6.48, 0.52], [9.78, 9.14, 0.86], [7.35, 10.4, 0.46], [16.52, 5.21, 0.25], [14.22, 6.48, 0.78], [14.21, 8.98, 0.28], [11.92, 10.47, 0.47], [18.68, 9.07, 0.96], [16.35, 10.42, 0.34], [10.86, 0.27, 20.84], [16.52, 6.66, 20.63], [13.0, 10.16, 20.71], [11.74, 5.02, 20.39], [7.98, 8.31, 20.95], [7.0, 3.8, 20.74], [2.15, 1.63, 20.87], [10.79, 9.75, 3.01], [15.33, 9.74, 2.99], [6.3, 1.9, 3.0], [6.3, 9.73, 3.0], [10.84, 1.88, 2.98], [8.56, 5.84, 2.94], [1.8, 1.89, 2.88], [13.07, 5.84, 2.95], [4.04, 5.84, 3.0], [11.97, 7.79, 5.16], [16.46, 7.78, 5.23], [14.19, 11.71, 5.22], [7.4, 7.78, 5.2], [18.7, 11.7, 5.23], [9.7, 3.87, 5.2], [9.65, 11.72, 5.19], [14.21, 3.85, 5.17], [5.17, 3.86, 5.21], [13.17, 5.78, 7.47], [4.03, 5.83, 7.45], [15.33, 9.75, 7.47], [8.49, 5.81, 7.49], [6.27, 9.73, 7.47], [10.82, 1.95, 7.45], [10.8, 9.78, 7.45], [1.78, 1.92, 7.43], [6.32, 1.91, 7.45], [14.31, 3.79, 9.78], [5.15, 3.86, 9.6], [16.46, 7.85, 9.7], [9.76, 3.81, 9.87], [7.36, 7.69, 9.79], [18.73, 11.67, 9.63], [12.11, 7.75, 9.68], [9.59, 11.74, 9.65], [14.15, 11.76, 9.68], [15.61, 9.64, 12.91], [15.21, 4.91, 13.17], [11.54, 8.4, 13.19], [9.68, 3.58, 12.01], [5.88, 6.65, 12.91], [5.36, 1.34, 12.47], [0.77, -0.03, 12.73], [18.13, 8.95, 12.55], [3.44, 3.26, 12.34], [13.68, 7.07, 12.8], [12.49, 1.94, 12.54], [8.1, 5.54, 12.95], [7.56, 0.25, 13.22], [9.63, 10.28, 12.81], [16.41, 11.42, 14.64], [15.16, 6.86, 14.9], [11.34, 10.41, 14.75], [10.33, 4.84, 14.28], [6.62, 8.77, 14.27], [5.44, 3.34, 14.11], [14.33, 1.83, 14.5], [4.22, 7.51, 14.7], [3.43, 1.54, 14.28], [12.98, 5.27, 14.54], [12.29, 0.12, 14.45], [8.15, 3.32, 14.23], [14.07, 10.11, 14.94], [9.34, 8.52, 14.63], [18.04, 10.38, 16.38], [3.39, 5.65, 16.37], [12.45, 8.72, 16.35], [11.79, 3.69, 16.2], [7.63, 7.2, 16.05], [6.72, 2.05, 16.0], [2.22, 0.53, 16.34], [16.41, 8.27, 16.75], [2.38, 3.19, 16.02], [11.3, 6.31, 16.25], [10.8, 1.24, 16.34], [6.65, 4.72, 15.95], [12.65, 11.36, 16.75], [7.86, 9.86, 16.32], [16.27, 10.35, 18.32], [14.86, 4.81, 17.75], [10.73, 8.03, 18.16], [10.02, 3.1, 18.02], [6.12, 6.32, 17.96], [5.38, 1.65, 18.23], [7.22, 11.57, 18.14], [4.91, 8.71, 18.35], [3.78, 3.8, 18.14], [13.22, 6.92, 17.97], [12.5, 2.04, 18.15], [8.62, 5.34, 17.55], [7.93, 0.76, 17.93], [9.68, 10.48, 18.14], [9.57, 0.64, 19.96], [15.37, 6.7, 19.48], [11.72, 9.82, 19.77], [10.57, 5.31, 19.3], [6.86, 7.81, 19.92], [5.62, 3.54, 19.98], [0.79, 1.64, 19.98], [4.43, 6.66, 19.92], [3.44, 1.98, 19.97], [13.22, 5.1, 19.77], [18.89, 11.82, 19.9], [8.24, 4.05, 19.74], [14.14, 10.84, 19.81], [9.25, 8.9, 20.18], [12.09, 2.45, 10.73], [5.2, 9.09, 10.3], [13.07, 11.02, 2.9], [4.04, 0.57, 2.94], [17.55, 11.04, 2.89], [8.54, 0.56, 3.01], [8.58, 3.22, 2.92], [6.31, 4.49, 2.93], [8.56, 11.04, 2.89], [13.08, 0.48, 3.06], [13.05, 3.31, 2.93], [10.81, 4.51, 2.87], [10.82, 7.13, 2.94], [8.52, 8.42, 2.94], [4.05, 3.23, 2.96], [15.31, 4.54, 2.89], [15.35, 7.15, 2.92], [13.06, 8.46, 2.94], [6.31, 7.12, 2.96], [17.54, 8.43, 3.01], [14.2, 9.1, 5.2], [11.94, 10.38, 5.24], [5.16, 9.1, 5.23], [16.44, 10.39, 5.2], [9.72, 1.27, 5.2], [7.45, 2.57, 5.22], [9.73, 9.06, 5.21], [7.42, 10.38, 5.24], [0.68, 1.27, 5.21], [11.94, 2.59, 5.21], [11.93, 5.22, 5.28], [9.7, 6.47, 5.26], [5.2, 1.25, 5.19], [2.9, 2.55, 5.18], [2.91, 5.17, 5.21], [14.19, 6.48, 5.18], [7.46, 5.18, 5.23], [5.15, 6.47, 5.2], [15.33, 7.15, 7.44], [13.02, 8.4, 7.44], [6.27, 7.13, 7.5], [17.61, 8.47, 7.53], [17.58, 11.07, 7.48], [8.58, 0.63, 7.45], [12.06, 5.04, 9.65], [8.44, 8.46, 7.3], [8.53, 11.04, 7.52], [13.06, 0.61, 7.45], [13.06, 3.21, 7.51], [13.06, 11.04, 7.52], [4.05, 0.57, 7.42], [4.06, 3.22, 7.44], [15.32, 4.51, 7.49], [8.61, 3.25, 7.53], [6.31, 4.52, 7.46], [2.96, 5.23, 9.71], [14.25, 6.43, 9.7], [7.42, 5.07, 9.71], [5.09, 6.46, 9.71], [14.2, 9.19, 9.72], [16.43, 10.48, 9.72], [10.78, 4.61, 7.56], [9.77, 8.11, 9.04], [16.54, 8.76, 11.91], [14.16, 1.23, 9.64], [9.8, 1.28, 9.7], [11.82, 10.38, 9.79], [5.13, 1.25, 9.6], [8.84, 11.33, 11.87], [2.94, 2.45, 9.64], [6.71, 0.59, 11.89], [7.4, 2.56, 9.71], [5.34, 7.97, 13.66], [4.43, 2.38, 13.31], [14.25, 6.01, 13.88], [13.33, 0.98, 13.54], [9.12, 4.28, 13.32], [15.12, 10.8, 13.93], [10.45, 9.4, 13.85], [17.78, 11.68, 15.45], [16.57, 7.06, 15.68], [12.64, 10.16, 15.69], [11.57, 5.03, 15.3], [7.86, 8.6, 15.32], [6.76, 3.37, 15.07], [2.19, 1.77, 15.3], [17.3, 9.43, 17.47], [2.71, 4.36, 17.08], [11.91, 7.47, 17.2], [11.28, 2.52, 17.19], [7.25, 5.88, 16.89], [6.48, 1.04, 17.23], [8.45, 11.05, 17.24], [5.56, 7.39, 19.04], [4.55, 2.74, 19.08], [14.18, 5.89, 18.75], [13.25, 0.91, 19.04], [9.36, 4.44, 18.66], [15.35, 11.5, 18.99], [10.35, 9.32, 19.07], [7.22, 6.51, 11.97], [12.47, 7.78, 12.0], [7.43, 10.3, 9.77], [15.53, 3.94, 11.9], [10.01, 6.49, 10.97]]}, "run_times": ["search for forms and paths on the learned potential PET-MAD (259 atoms): 28,183 s on 16 vCPUs (AMD EPYC).", "r²SCAN relaxations of forms, paths and saddles in the DFT code, 18 runs (259 atoms): 28 to 731 s each on one H100.", "force constants on the learned potential PET-MAD, from which DFT's optimiser starts, 16 runs (259 atoms): 66 to 1,240 s each on 8 vCPUs (AMD EPYC, AMD EPYC 9755, Intel Xeon).", "search for forms and paths on the learned potential PET-MAD, 15 runs (80 to 259 atoms): 3 to 8,413 s each on 8 vCPUs (AMD EPYC, AMD EPYC 9755, Intel Xeon).", "r²SCAN single point, with a search for lower electronic states, in the DFT code, 10 runs (259 to 432 atoms): 53 to 111 s each on one H100.", "PBEsol stresses of the perfect crystal, for its lattice, in the DFT code (3 atoms): 20 s on 16 vCPUs (AMD EPYC).", "PBEsol single point, with a search for lower electronic states, in the DFT code, 4 runs (259 to 432 atoms): 27 to 36 s each on one H100.", "RPBE stresses of the perfect crystal, for its lattice, in the DFT code (3 atoms): 19 s on 16 vCPUs (AMD EPYC).", "RPBE single point, with a search for lower electronic states, in the DFT code, 4 runs (259 to 432 atoms): 29 to 43 s each on one H100.", "PBEsol single point, with a search for lower electronic states, in the DFT code (260 atoms): 483 s on 32 vCPUs (Intel Xeon).", "RPBE single point, with a search for lower electronic states, in the DFT code (260 atoms): 374 s on 32 vCPUs (AMD EPYC).", "r²SCAN relaxations of forms, paths and saddles in the DFT code, 4 runs (80 atoms): 172 to 765 s each on 8 vCPUs (AMD EPYC 9755).", "r²SCAN single point, with a search for lower electronic states, in the DFT code, 8 runs (80 to 81 atoms): 231 to 567 s each on 8 vCPUs (AMD EPYC, AMD EPYC 9755).", "PBEsol single point, with a search for lower electronic states, in the DFT code, 5 runs (80 to 81 atoms): 78 to 253 s each on 8 vCPUs (AMD EPYC, AMD EPYC 9755).", "RPBE single point, with a search for lower electronic states, in the DFT code, 5 runs (80 to 81 atoms): 99 to 353 s each on 8 vCPUs (AMD EPYC, AMD EPYC 9755).", "r²SCAN relaxation (80 atoms): 69 s on 8 vCPUs (AMD EPYC 9755).", "rev-vdW-DF2 stresses of the perfect crystal, for its lattice, in the DFT code (3 atoms): 36 s on 16 vCPUs (Intel Xeon).", "rev-vdW-DF2 single point, with a search for lower electronic states, in the DFT code, 2 runs (80 to 81 atoms): 112 to 171 s each on 8 vCPUs (AMD EPYC, AMD EPYC 9755).", "r²SCAN relaxation (431 atoms): 15 s on one H100.", "rev-vdW-DF2 single point, with a search for lower electronic states, in the DFT code, 2 runs (431 to 432 atoms): 26 to 34 s each on one H100."]}